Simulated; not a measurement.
{"formula": "Mg4Ni3Sn8", "space_group": "P-4m2", "property": "Bader charges", "method": {"name": "r²SCAN, with Bader's analysis of the density", "program": "our DFT code", "known_error": "In our tests on over 100 crystals, our DFT code's and VASP's mean charges of an element differed by 0.01 e in the median, and by about 0.3 e at most, in perchlorates, where our DFT code's match a calculation with all the electrons."}, "notes": ["Sites are numbered by element in the order of the structure's list, and are given only where an element's atoms differ by 0.05 e or more.", "A Bader charge is not an oxidation state: in a salt it's usually smaller, and in an alloy it also counts how the atoms share the space.", "Our own script averages the atoms' charges, and gives any maximum of the density on a bond between two like atoms of a non-metal or metalloid to those atoms.", "Electrons between the atoms, as in an electride, count as an atom's unless the density has a maximum there.", "The values leave out spin–orbit coupling.", "The remaining notes are on the crystal's structure and ground state.", "r²SCAN puts grey tin, the reference for Sn, about 0.1 eV per atom too far below white tin, the metal (against the real difference in Mehl et al., arXiv:2010.07168). So a metal's formation energy can be about 0.1 eV too high for each Sn atom, as our fit to measured intermetallics also finds, with a wide scatter. That changes its energy above the hull only where elemental Sn is a competing phase."], "structure": {"cell": {"a": 4.27, "c": 17.716}, "sites": [["Mg", "2g", 0, 0.5, 0.0959], ["Mg", "2g", 0, 0.5, 0.5912], ["Ni", "1a", 0, 0, 0], ["Ni", "1b", 0.5, 0.5, 0], ["Ni", "1c", 0.5, 0.5, 0.5], ["Sn", "2e", 0, 0, 0.2855], ["Sn", "2f", 0.5, 0.5, 0.2275], ["Sn", "2g", 0, 0.5, 0.4217], ["Sn", "2g", 0, 0.5, 0.9156]], "relaxed_in": "r²SCAN", "starting_structure": "a calculated one from the Alexandria database"}, "values": {"mean_charges_e": {"Mg": 1.56, "Ni": -0.93, "Sn": -0.43}, "charges_of_unlike_sites_e": {"Ni1": -0.82, "Ni2": -0.75, "Ni3": -1.2, "Sn1": -0.43, "Sn2": -0.27, "Sn3": -0.56, "Sn4": -0.47}, "mean_basin_volumes_Å3": {"Mg": 6.7, "Ni": 18.1, "Sn": 30.2}}, "ground_state": {"method": "r²SCAN", "program": "our DFT code", "energy_above_hull_meV_per_atom": 103, "magnetic_order": "none"}, "run_times": {"this_property": ["Our DFT code, r²SCAN single point with Bader charges (15 atoms, 256 k-points): 2.0 min on 4 vCPUs (Intel Xeon)."]}}